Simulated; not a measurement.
{"step": "CH3N(CH2)CH3* → CH3N(CH2)CH2* + H*", "face": "Pt(111)", "about": "Part of a network of reactions for the thermal atomic layer deposition of Pt on itself. The slab was cut from the crystal at rev-vdW-DF2's lattice (a = 3.954 Å), and is 6.8 Å thick, with its lowest 50% of atoms held. In rev-vdW-DF2's tests of this slab with Cl, CO and an adatom, a finer k-mesh than the energies' moved an energy of adsorption by up to 0.02 eV (1.5%), a wider cell (where the site was the same) by 0.03 eV (1.7%), and more held layers by 0.04 eV (2.7%), where the percentages are of those energies' mean size.", "method": "Plane-wave PAW DFT in our DFT code. rev-vdW-DF2 made the structures and vibrations, from starts that learned potentials proposed, and r²SCAN+rVV10, optB88-vdW and RPBE are single points on those structures. optB88-vdW is close kin to rev-vdW-DF2, so their agreement shows little, and RPBE has no dispersion, so it binds large fragments too weakly. A star marks what is adsorbed. Each fragment is alone in its cell on a clean face, where a film that grows is crowded and rough. Energies are electronic, with no zero-point energy unless they say so. The slab is Pt76, with its lowest 38 atoms held, in a cell of 1.29 nm² by 25 Å, with a dipole correction. Its k-mesh is 2×2 shifted for structures and 3×3 shifted for energies, which are extrapolated from a Gaussian smearing of 0.2 eV. Each energy had a search for lower electronic states. rev-vdW-DF2's also tested for a magnet, and the other methods have spin only where it found one. Wavenumbers are with the slab held still, so by the reduced mass the stretch of a bond to one of its atoms is too low, by up to about half where that atom is much the lighter. Reactants and products are each at their lowest found, and apart, from runs that aren't among those timed here. Atoms count as bonded within 1.22 times the sum of their covalent radii plus 0.1 Å, and hollows of different stacking aren't told apart.", "search": "The learned potential PET-MAD began 18 scans and 40 guesses with the bonds half made, and refined the lowest, which it also tried at 24 other places. Another learned potential climbed from 32 copies of the lowest tops. DFT tried 3 of the lowest paths, and a lower one may exist. Moves between sites and conformers are taken to be faster than the step. One calculator jumped between all these structures, which is the likely cause of any warning on its trajectory's energy.", "known_errors": ["Against 15 barriers of small molecules on Ru, Rh, Ir and NiAl, derived from measurements (three are those of functionals that match molecular beams, one of them RPBE), the mean absolute error was 0.41 eV (46% of the mean size) in rev-vdW-DF2, 0.50 (55%) in r²SCAN+rVV10, 0.35 (39%) in optB88-vdW and 0.16 (18%) in RPBE. On average rev-vdW-DF2 put the 7 from the gas 0.56 eV (77%) too low, the 5 splittings on the surface 0.29 eV (31%) too low and the 3 recombinations 0.28 eV (22%) too high. In rev-vdW-DF2, 29 differences between them of over 0.2 eV (0.87 on average) were 58% off, and 86% had the right sign. So rev-vdW-DF2 missed our pass mark (0.2 eV and 25%, with differences under 50% off and 85% right in sign). RPBE met it. Trends between faces are barely tested. No measured case had a halogen, a precursor or a large ligand, or was on Mo or a silicide.", "A random 162 steps were searched again on PET-MAD alone, about three times as hard and from another seed. In rev-vdW-DF2 its top was over 0.1 eV lower (about 14% of a typical barrier) in 24, and that much higher in 11. Only 10 of the lower ones were converged saddles that lead to the products, and those were at most 0.5 eV lower.", "As a test of the program alone, VASP made r²SCAN+rVV10 single points on the same structures for 1099 steps of smaller fragments without spin. Its barriers differed from our DFT code's by a mean 0.004 eV (0.6% of their mean size), and by at most 0.03."], "outcome": "The top is a saddle that was converged on DFT's forces, with a negative curvature along its mode. DFT relaxations from its two sides gave the structures before and after it. Those could stop at 0.05 eV/Å, so either may be a shelf and no true minimum.", "top_above_the_reactants_eV": {"rev-vdW-DF2": 0.69, "r²SCAN+rVV10": 0.77, "optB88-vdW": 0.7, "RPBE": 0.58, "range": "0.19 eV, 28% of their mean size (0.08 eV without RPBE)"}, "reaction_energy_eV": {"rev-vdW-DF2": -0.15, "r²SCAN+rVV10": -0.28, "optB88-vdW": -0.02, "RPBE": 0.02, "range": "0.30 eV, 255% of their mean size (0.26 eV without RPBE)", "signs": "too near zero to tell"}, "rates": {"about": "By transition-state theory, at kT/h over the highest in free energy of the top and the two sides, with no tunnelling, diffusion or count of equivalent paths. Where two fragments meet, a constant is per site, and is to be multiplied by both coverages. The adsorbate's atoms vibrate harmonically on a rigid slab, with imaginary modes and those under 50 cm⁻¹ raised to that, which understates the entropy of what is loosely bound.", "°C": [200, 300, 400], "forward": {"rev-vdW-DF2_zero_point_change_to_the_top_eV": -0.18, "rev-vdW-DF2_prefactor_over_the_top_at_300_°C_per_s": "1.3e+14", "log10_rate_constant_per_s": {"rev-vdW-DF2": [8.5, 9.6, 10.4], "r²SCAN+rVV10": [7.7, 8.9, 9.8], "optB88-vdW": [8.4, 9.5, 10.3], "RPBE": [9.7, 10.6, 11.2], "range": [2.0, 1.7, 1.4], "range_without_RPBE": [0.8, 0.7, 0.6]}}, "backward": {"rev-vdW-DF2_zero_point_change_to_the_top_eV": -0.02, "rev-vdW-DF2_prefactor_over_the_top_at_300_°C_per_s": "4.9e+14", "log10_rate_constant_per_s": {"rev-vdW-DF2": [5.8, 7.5, 8.6], "r²SCAN+rVV10": [3.6, 5.6, 7.1], "optB88-vdW": [7.1, 8.5, 9.5], "RPBE": [8.7, 9.9, 10.7], "range": [5.1, 4.3, 3.6], "range_without_RPBE": [3.5, 2.9, 2.4]}}}, "in_rev-vdW-DF2": {"apart": {"CH3N(CH2)CH3*": "C to 1 Pt; N to 1 Pt", "CH3N(CH2)CH2*": "C to 1 Pt (×2); N to 1 Pt", "H*": "H to 3 Pt"}, "along_the_path": {"before": {"eV_against_the_top_on_the_structures_mesh": -0.55, "parting_C9–H12_Å": 1.12, "bonded": "C to 1 Pt"}, "top": {"eV_against_the_top_on_the_structures_mesh": 0.0, "parting_C9–H12_Å": 2.32, "bonded": "C to 1 Pt; H to 1 Pt"}, "after": {"eV_against_the_top_on_the_structures_mesh": -0.63, "parting_C9–H12_Å": 2.54, "bonded": "C to 1 Pt (×2); H to 3 Pt"}}, "at_the_top": {"bonds_to_the_slab_Å": {"C1–Pt(s)": [2.08], "H12–Pt(s)": [1.58]}, "own_bonds_Å": {"C1–N4": 1.46, "N4–C5": 1.46, "N4–C9": 1.3}, "bader_charge_e": 0.47, "bader_charges_e": {"C1": 0.24, "N4": -1.14, "C5": 0.31, "C9": 0.6}, "work_function_eV": {"clean": 5.95, "with_it": 4.46}, "d_band_centre_of_the_bonded_atoms_when_clean_eV": -2.18, "largest_move_of_a_slab_atom_Å": 0.19, "wavenumbers_cm-1": "255i 44 79 97 117 161 173 240 384 414 485 552 689 743 828 884 952 1067 1093 1123 1165 1291 1366 1395 1411 1419 1445 1582 2060 2778 2976 3005 3047 3053 3072 3179", "structure_Å": "C1 0.00 0.00 2.26; H2 1.03 0.29 2.50; H3 -0.70 0.78 2.57; N4 -0.33 -1.22 2.98; C5 -1.73 -1.43 3.33; H6 -2.31 -1.52 2.38; H7 -2.10 -0.57 3.89; H8 -1.84 -2.36 3.91; C9 0.54 -2.18 3.09; H10 1.57 -2.01 2.76; H11 0.26 -3.10 3.60; H12 0.19 -3.82 1.49; Pt(s) -0.11 -0.21 0.19; Pt(s) 0.22 -3.07 0.11"}}, "run_times": ["a search for a fragment's poses with the learned potential PET-MAD (88 atoms): 624 s on 16 vCPUs (AMD EPYC).", "a search for a step's saddles with the learned potential PET-MAD (88 atoms): 1,406 s on 16 vCPUs (AMD EPYC).", "rev-vdW-DF2 search for a saddle and its ends in our DFT code, with the learned potential PET-MAD choosing the steps (88 atoms): 3,856 s on 16 vCPUs (AMD EPYC).", "rev-vdW-DF2 relaxation of a slab in our DFT code (76 atoms): 85 s on 16 vCPUs (Intel Xeon).", "rev-vdW-DF2 single point on a slab in our DFT code, with a search for lower electronic states, 3 runs (76 to 88 atoms): 26 to 617 s each on 16 vCPUs (AMD EPYC).", "r²SCAN+rVV10 single point on a slab in our DFT code, with a search for lower electronic states, 2 runs (76 to 88 atoms): 201 to 1,279 s each on 16 vCPUs (AMD EPYC, Intel Xeon).", "optB88-vdW single point on a slab in our DFT code, with a search for lower electronic states, 2 runs (76 to 88 atoms): 106 to 116 s each on 16 vCPUs (AMD EPYC).", "RPBE single point on a slab in our DFT code, with a search for lower electronic states, 2 runs (76 to 88 atoms): 88 to 133 s each on 16 vCPUs (Intel Xeon).", "searches for saddles and their ends with a learned potential, and not DFT (88 atoms): 23 s on one shared H100.", "rev-vdW-DF2 force constants of an adsorbate by finite differences in our DFT code, 2 runs (88 atoms): 1,061 to 1,118 s each on 16 vCPUs (AMD EPYC)."]}